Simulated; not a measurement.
{"formula": "Mn2Pd5Au", "space_group": "Pbam", "property": "orbital make-up of the electronic states", "method": {"name": "r²SCAN, with Löwdin's projections of the states", "program": "our DFT code", "known_error": "In our tests on 61 crystals, our DFT code and VASP agreed within 0.05 eV on a centre and 1 point on a share nine times in ten, but another choice of orbitals often changes a share by 10 to 60% of itself, and typically moves a centre by 0.1 eV, or by 0.3 for an early metal's d and 0.7 for a metal's p."}, "notes": ["Our DFT code projects the states on free atoms' orbitals, made orthogonal by Löwdin's method, and our own script averages over energy, so counts and shares are approximate.", "A shell's centre is the mean energy of the middle 80% of its filled states, over all its element's atoms, and its marks are the means around their 10% and 90% points. Its count includes its share of the bonds, so a formally empty shell has one too.", "Energies are from the Fermi level, and states are counted down to −12 eV. A shell may have gaps between its marks, so its centre is a mean and needn't be a level. Weight in a distant band can pull a mark far out, and the centre too.", "Densities of states are of both spins, and are converged to about 5%, except beside narrow peaks and in dips. Those at the Fermi level are averaged over about 0.1 eV, so beside a steep edge they take in its tail.", "The rest of the states lies in shells that aren't named, such as most elements' outer s, or in no orbital, as between the atoms. Most metals' empty p shells aren't projected on, so their neighbours' counts and shares take in part of that weight.", "These states are calculated without spin–orbit coupling, which would split Au 5d.", "The remaining notes are on the crystal's structure and ground state.", "r²SCAN can give a metal moments that are too large, or that the real one lacks, and can choose the wrong order."], "structure": {"cell": {"a": 5.546, "b": 11.101, "c": 3.94}, "sites": [["Mn", "4g", 0.2413, 0.1281, 0], ["Pd", "2b", 0, 0, 0.5], ["Pd", "4g", 0.2513, 0.8743, 0], ["Pd", "4h", 0.005, 0.7503, 0.5], ["Au", "2d", 0, 0.5, 0.5]], "relaxed_in": "r²SCAN", "starting_structure": "a calculated one from the Open Quantum Materials Database"}, "values": {"filled_shells": {"Mn 3d": {"electrons_per_atom": 5.4, "centre_eV": -2.95, "lower_mark_eV": -4.7, "upper_mark_eV": -1.1}, "Pd 4d": {"electrons_per_atom": 9.4, "centre_eV": -2.54, "lower_mark_eV": -4.7, "upper_mark_eV": -0.7}, "Au 5d": {"electrons_per_atom": 9.7, "centre_eV": -4.5, "lower_mark_eV": -5.6, "upper_mark_eV": -1.8}}, "states_at_the_fermi_level_per_eV_per_atom": 0.62, "mean_states_per_eV_per_atom_in_ranges_from_the_fermi_level": {"−1.5 to 0 eV": 1.35, "−0.3 to 0 eV": 0.86, "0 to 0.3 eV": 0.45, "0 to 1.5 eV": 0.24}, "shares_at_the_fermi_level_percent": {"Pd 4d": 65, "Mn 3d": 8, "Au 5d": 4, "the rest": 23}, "states_at_the_fermi_level_per_eV_per_atom_of_its_element": {"Mn 3d": 0.2, "Pd 4d": 0.64, "Au 5d": 0.2}}, "ground_state": {"method": "r²SCAN", "program": "our DFT code", "energy_above_hull_meV_per_atom": 5, "magnetic_order": "ferromagnetic"}, "notes_on_the_results": {"notes": ["Within 1.5 eV of the Fermi level the density of states, per eV and atom and averaged over about 0.1 eV, is highest (1.93) at the lower end of that range. Within 1.5 eV of the Fermi level it is lowest (0.16) at +1.30 eV."]}, "run_times": {"this_property": ["Our DFT code, r²SCAN single point with density of states (16 atoms, 252 k-points, 1,224-point k-mesh for the density of states, spin-polarised): 3.3 min on 16 vCPUs (Intel Xeon)."]}}